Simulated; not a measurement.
{"formula": "YPd2Ag", "space_group": "P4/mmm", "property": "Bader charges", "method": {"name": "r²SCAN, with Bader's analysis of the density", "program": "our DFT code", "known_error": "In our tests on over 100 crystals, our DFT code's and VASP's mean charges of an element differed by 0.01 e in the median, and by about 0.3 e at most, in perchlorates, where our DFT code's match a calculation with all the electrons."}, "notes": ["A Bader charge is not an oxidation state: in a salt it's usually smaller, and in an alloy it also counts how the atoms share the space.", "Our own script averages the atoms' charges, and gives any maximum of the density on a bond between two like atoms of a non-metal or metalloid to those atoms.", "Electrons between the atoms, as in an electride, count as an atom's unless the density has a maximum there."], "values": {"mean_charges_e": {"Y": 1.74, "Pd": -0.71, "Ag": -0.32}, "mean_basin_volumes_Å3": {"Y": 13.6, "Pd": 19.8, "Ag": 18.4}}, "structure": {"cell": {"a": 4.28, "c": 3.911}, "sites": [["Y", "1a", 0, 0, 0], ["Pd", "2e", 0, 0.5, 0.5], ["Ag", "1c", 0.5, 0.5, 0]], "relaxed_in": "r²SCAN", "starting_structure": "a calculated one from the Alexandria database"}, "ground_state": {"method": "r²SCAN", "program": "our DFT code", "energy_above_hull_meV_per_atom": 34, "magnetic_order": "none"}, "run_times": {"this_property": ["Our DFT code, r²SCAN single point with Bader charges (4 atoms, 2,904 k-points): 17 s on 4 vCPUs (AMD EPYC)."]}}